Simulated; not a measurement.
{"formula": "CaY2Sn2", "space_group": "P4/mbm", "property": "band gap", "method": {"name": "HSE06, without phonons or spin–orbit coupling", "program": "dft", "known_error": "In our tests HSE06 closed several narrow gaps, of up to 0.3 eV, and an optical one of 0.75 eV. A zero can also be false where the real crystal has a lower symmetry."}, "values": {"band_gap_eV": 0.0, "band_gap_with_spin_orbit_eV": null}, "structure": {"cell": {"a": 8.029, "c": 4.497}, "sites": [["Y", "4g", 0.1747, 0.6747, 0], ["Ca", "2b", 0, 0, 0.5], ["Sn", "4h", 0.3738, 0.8738, 0.5]], "relaxed_in": "r²SCAN", "starting_structure": "a guess, made by putting other elements into a structure that a learned potential had relaxed, and scaling its cell"}, "ground_state": {"method": "r²SCAN", "program": "dft", "energy_above_hull_meV_per_atom": 87, "band_gap_eV": 0.0, "band_gap_with_spin_orbit_eV": 0.0, "magnetic_order": "none"}, "notes_on_the_results": {"notes": ["HSE06 with spin–orbit coupling wasn't run, since so plain a metal would have no gap with it either."]}, "run_times": {"this_property": ["HSE06 single point with band energies (10 atoms, 54 k-points, bands at 8 k-points): 29 s on 16 vCPUs (AMD EPYC)."]}}